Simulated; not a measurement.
{"formula": "W3MoSe8", "space_group": "P-6m2", "property": "point defect", "of": {"defect": "W vacancy", "site": ["W", "1a", 0, 0, 0]}, "method": {"name": "HSE06 supercell at one k-point, with the atoms held where r²SCAN+rVV10 left them after a search in PBEsol, and corrected for its size", "program": "VASP 6.6.1, with our DFT code for the band gap and the permittivities, our DFT code for the search for higher spins, and pydefect 0.10.1 for the correction", "known_error": "This sort of defect wasn't checked systematically, but donors' levels deeper than 0.1 eV were 0.3 eV from measured ones on average, and anion vacancies' 0.5 eV."}, "caution": "Some of these results are doubtful; see the notes after them.", "values": {"host_band_gap_eV": 1.43, "stable_charges": [0, -1, -2], "transition_levels": [{"charges": "0/-1", "above_valence_band_eV": 0.57, "below_conduction_band_eV": 0.86}, {"charges": "-1/-2", "above_valence_band_eV": 1.06, "below_conduction_band_eV": 0.37}]}, "structure": {"cell": {"a": 3.301, "c": 26.27}, "sites": [["W", "1a", 0, 0, 0], ["W", "2h", "1/3", "2/3", 0.2502], ["Mo", "1b", 0, 0, 0.5], ["Se", "2g", 0, 0, 0.1868], ["Se", "2g", 0, 0, 0.3136], ["Se", "2h", "1/3", "2/3", 0.0634], ["Se", "2h", "1/3", "2/3", 0.4369]], "relaxed_in": "r²SCAN+rVV10", "starting_structure": "a calculated one from the Alexandria database"}, "ground_state": {"method": "r²SCAN+rVV10", "program": "our DFT code", "energy_above_hull_meV_per_atom": 1, "magnetic_order": "none"}, "notes_on_the_results": {"notes": ["Charges from +2 to −4 were calculated, in a supercell of 108 atoms whose images lie 9.9 Å apart. There, at one mean-value k-point, away from Γ, VASP relaxed 41 defect structures with PBEsol, and then, with r²SCAN+rVV10, the best at each charge that the defect held. A relaxation stops, often at its first step in the second functional, once it is predicted to gain under 4 meV more in the first or 8 meV in the second, and that gain is counted. One that runs out of steps may have up to 50 meV left. The size correction (after Kumagai and Oba) uses a static permittivity taken as 6.5 to 15.0 by axis. In our DFT code's perturbation theory with r²SCAN a polar vibration is too near zero in frequency to fix the permittivity, and that vibration is taken as real and very soft. Of two sites it is on the one that is lowest at a charge of −4, by 0.14 eV in PBEsol. Its other charges were started only there, and on another site its levels may differ.", "VASP then ran HSE06 on four of the defect's structures and on the perfect cell, with the atoms held. Those are the states that were stable in r²SCAN or might become so, and the hybrid hasn't tested any other charge. The valence-band top is the perfect cell's highest level, moved by r²SCAN's step from its k-point to the true top, and the gap of 1.4 eV is HSE06's by our DFT code. These values leave out spin–orbit coupling, which narrows the ground state's gap by 0.07 eV.", "As the Fermi level rises through the gap, the defect's charge goes from 0 to −1, then −2. (0/−1) lies 0.57 eV above the valence-band top and 0.86 eV below the conduction-band bottom. (−1/−2) lies 1.06 eV above the valence-band top and 0.37 eV below the conduction-band bottom. No positive state was found to be stable in the gap (though the crossing (+1/0) lies only 0.02 eV inside the valence band).", "Counting from the valence-band top, the study from r²SCAN+rVV10's energies, in the same gap, has (+1/0) at 0.11 eV; (0/−1) at 0.54 eV; (−1/−2) at 0.75 eV.", "At a charge of −2, its 6 nearest Se (at first 2.53 Å away) move by up to 0.1 Å outwards and 0.4 Å inwards. At a charge of −1, with three unpaired electrons and 68% of the atoms' spin on three W and two Se, its 6 nearest Se (at first 2.53 Å away) move about 0.05 Å inwards. At a charge of 0, with two unpaired electrons and 74% of the atoms' spin on three Se and two W, its 6 nearest Se (at first 2.53 Å away) move by up to 0.2 Å outwards and 0.3 Å inwards.", "Where a closed shell's last filled and first empty orbitals lay close in energy and were at least partly localised, our DFT code relaxed it in r²SCAN+rVV10 both without spin and as a triplet. For the charge of −2, where they lay 0.11 eV apart, the triplet was then relaxed in VASP too, and there it lies 0.01 eV higher than the closed shell. So the spin at −2 is unsure in r²SCAN+rVV10. Our DFT code then ran HSE06 on both spins, each held at its own structure in r²SCAN+rVV10. In HSE06 the triplet at −2 is 0.06 eV lower than the closed shell, but the closed shell is kept, since the other's wide orbital gains too much by exchange with itself in so small a cell. That is too near for HSE06 to settle the spin. No state with opposed spins and no net moment was sought.", "At a charge of −2 or above, the vacancy's holes can bond the anions around it in many ways. So further starting structures brought those anions together, or moved one towards the empty site. The most promising new structures, if any, were also relaxed in r²SCAN+rVV10, and count where it finds them clearly lower. A still lower one isn't ruled out. Not every starting structure settled in the search for a distortion that traps a hole at a charge of −2, so a lower state at a charge of −1 may have been missed.", "Each charge's spin was chosen at a k-point that splits degenerate levels, and in PBEsol unless another came close there or a triplet was run as above, so a higher one may be the true one.", "In r²SCAN another spin lay about as low at a charge of 0 and −1. The hybrid wasn't run with that spin, so such a charge may be more stable than it seems here.", "The remaining notes are on the crystal's structure and ground state.", "The crystal's relaxation began in space group P3m1 with 12 atoms in the primitive cell, and ended within 0.03 Å of the higher symmetry of space group P-6m2.", "At its size, the gap in r²SCAN+rVV10 is typically 20 to 40% too narrow, by our tests, and can be under half the real one."]}, "run_times": {"this_property": ["Our DFT code, r²SCAN single point, 2 runs (12 atoms): 9 s (49 k-points) and 20 s (242 k-points) on 4 vCPUs (AMD EPYC).", "Our DFT code, r²SCAN single point with band energies, 3 runs (12 atoms): from 17 s (49 k-points, bands at 18 k-points) to 22 s (49 k-points, bands at 47 k-points) on 4 vCPUs (AMD EPYC), summing to 59 s.", "Our DFT code, HSE06 single point with band energies (12 atoms, 64 k-points, bands at 3 k-points): 82 s on 16 vCPUs (AMD EPYC).", "Our DFT code, r²SCAN DFPT Γ-point phonons, permittivity and Born charges with their ground state (12 atoms, 200 k-points, further k-points of its own for the field's response): 2.3 min on 16 vCPUs (AMD EPYC).", "pydefect, finite-size charge corrections, 43 runs: 2 to 5 s each on 4 vCPUs, summing to 2.2 min.", "Our DFT code, r²SCAN+rVV10 relaxation of a supercell's atoms, to compare its spins (107 atoms, 1 k-point, 2 steps): 3.6 min on 4 vCPUs (Intel Xeon).", "Our DFT code, r²SCAN+rVV10 relaxation of a supercell's atoms, to compare its spins (107 atoms, 1 k-point, spin-polarised, 3 steps): 20 min on 16 vCPUs (Intel Xeon).", "Our DFT code, HSE06 single point of a supercell, to compare its spins (107 atoms, 1 k-point): 7.1 min on 4 vCPUs (Intel Xeon).", "Our DFT code, HSE06 single point of a supercell, to compare its spins (107 atoms, 1 k-point, spin-polarised): 12 min on 16 vCPUs (Intel Xeon).", "Its runs, timed or not, include those on the perfect crystal, and the semilocal search for the defect's structures."]}}